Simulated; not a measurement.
{"fragment": "HCOOH", "formula": "CH2O2", "covered_by": "F*, 8 in the cell, or 7.1 a nm²", "face": "Mo(110)", "about": "Part of a network of reactions for the thermal atomic layer deposition of Mo on itself. The slab was cut from the crystal at rev-vdW-DF2's lattice (a = 3.149 Å), and is 6.7 Å thick, with its lowest 50% of atoms held. In rev-vdW-DF2's tests of this slab with Cl, CO and an adatom, a finer k-mesh than the energies' moved an energy of adsorption by up to 0.03 eV (1.5%), a wider cell (where the site was the same) by 0.02 eV (0.8%), and more held layers by 0.02 eV (0.9%), where the percentages are of those energies' mean size. ", "method": "Plane-wave PAW DFT in our DFT code. rev-vdW-DF2 made the structures and vibrations, from starts that learned potentials proposed, and r²SCAN+rVV10, optB88-vdW and RPBE are single points on those structures. optB88-vdW is close kin to rev-vdW-DF2, so their agreement shows little. RPBE has no dispersion, so it binds large fragments too weakly, to the slab and to each other. A star marks what is adsorbed. Energies are electronic, with no zero-point energy unless they say so. PET-MAD ran with D3 dispersion. The slab is Mo64, with its lowest 32 atoms held, in a cell of 1.12 nm² by 22.5 Å, with a dipole correction. Its k-mesh is 2×2 shifted for structures and 3×3 for energies, which are extrapolated from a Gaussian smearing of 0.2 eV. Each energy had a search for lower electronic states. rev-vdW-DF2's also tested for a magnet, and the other methods have spin only where it found one. In a bond or a structure the slab's atoms are marked (s) and the layer's (l), and z is from the slab's highest atom under the layer alone. Atoms count as bonded within 1.22 times the sum of their covalent radii plus 0.1 Å, and hollows of different stacking aren't told apart. Wavenumbers are with the slab held still, so by the reduced mass the stretch of a bond to one of its atoms is too low, by up to about half where that atom is much the lighter. The layer is held still too, so the stretch of a heavy atom's bond to one of its light atoms can be several times too low. The layer's copies are spectators, and whatever the equation names is added to them. Every structure has that same count, which stay whole on the slab but are arranged anew, and its energy is taken against the layer alone, as its own search arranged it, which needn't be the lowest way. What is added can squeeze the spectators into the rest of a small cell, which can cost more than on a wide face at this coverage. Only a metal atom that is added, bare or in a complex, may bond to spectators, and not if one of its ligands is their like. Any other bond to one counts as another species, and so as another step. Whether such a layer would form, or last at a process's temperature, isn't tested here.", "the_layer_alone_in_rev-vdW-DF2": {"copies_by_their_bonds": {"F to 2 Mo": 8}}, "known_errors": ["Against 9 binding energies of H, O and small molecules on Ru, Rh and Ir, derived from measurements, the mean absolute error was 0.33 eV (29% of the mean size) in rev-vdW-DF2, 0.49 (43%) in r²SCAN+rVV10, 0.33 (29%) in optB88-vdW and 0.29 (25%) in RPBE. In rev-vdW-DF2, all of them were too strong. RPBE's error is mostly that of NH₃ and two alkanes, which it binds too weakly or not at all. In rev-vdW-DF2, 7 differences between them of over 0.2 eV (0.61 on average) were 25% off, and 100% had the right sign. So rev-vdW-DF2 missed our pass mark (0.2 eV and 25%, with differences under 50% off and 85% right in sign). Trends between faces are barely tested. No measured case had a halogen, a precursor or a large ligand, or was on Mo or a compound.", "That check is of clean faces. Among spectators only two values were checked, water's binding among O on Ru and CO's barrier to burning among O on Rh (with 0.44 of a layer, against the measured 0.5), and the mean absolute error was 0.18 eV (20% of the mean size) in rev-vdW-DF2, 0.33 (37%) in r²SCAN+rVV10, 0.18 (21%) in optB88-vdW and 0.27 (30%) in RPBE. These are too few for a pass.", "A lower arrangement may exist. A fragment that is no step's reactant has seldom had such a start.", "Of 161 random states and tops on covered faces, a search twice as long from another seed found one lower by over 0.1 eV for 29 (18%), by 1.12 eV at most, and only a higher one for 25. It found one for 1 of the 2 that had none.", "In 14 random cases with no spin in the narrower cells, VASP's r²SCAN+rVV10 gave the saddles' heights over their two ends within 0.008 eV of this program's on average (1.0% of their mean size), and 0.04 eV at worst."], "search": "The learned potential PET-MAD relaxed 72 starts, and then 32 changes to the lowest. Some were set aside, as it broke up (1 start). Another learned potential relaxed the lowest again. DFT relaxed 5 of the proposed structures.", "reaction": "HCOOH(g) → HCOOH*", "its_energy_eV": {"covered": {"rev-vdW-DF2": -1.36, "r²SCAN+rVV10": -1.89, "optB88-vdW": -1.33, "RPBE": 0.0, "range": "1.89 eV, 165% of their mean size (0.56 eV without RPBE)", "signs": "too near zero to tell"}, "clean": {"rev-vdW-DF2": -1.69, "r²SCAN+rVV10": -1.93, "optB88-vdW": -1.72, "RPBE": -0.67}}, "rise_from_the_clean_face_eV": {"rev-vdW-DF2": 0.33, "r²SCAN+rVV10": 0.05, "optB88-vdW": 0.39, "RPBE": 0.67, "range": "0.62 eV, 172% of their mean size (0.34 eV without RPBE)", "signs": "agree"}, "in_rev-vdW-DF2": {"bonded": "O to 2 Mo; C to 2 Mo; O to 1 Mo", "bonded_on_the_clean_face": "O to 2 Mo; C to 1 Mo; O to 1 Mo", "bonds_to_the_slab_Å": {"O1–Mo(s)": [2.08, 2.22], "C2–Mo(s)": [2.41, 2.44], "O4–Mo(s)": [2.22]}, "own_bonds_Å": {"O1–C2": 1.41, "C2–H3": 1.1, "C2–O4": 1.45, "O4–H5": 0.98}, "bader_charge_e": -0.86, "bader_charges_e": {"O1": -1.06, "C2": 0.6, "H3": 0.08, "O4": -1.06, "H5": 0.59}, "work_function_eV": {"the_layer_alone": 5.54, "with_it": 4.96}, "wavenumbers_cm-1": "145 170 242 329 384 486 536 602 845 884 1079 1166 1263 2958 3484", "to_the_nearest_spectators_Å": ["H5–F(l) 2.48", "O4–F(l) 2.77", "O1–F(l) 2.87"], "structure_Å": "O1 0.00 0.00 1.69; C2 -0.65 1.23 1.90; H3 -1.25 1.19 2.83; O4 0.35 2.28 2.02; H5 1.11 1.99 2.58; Mo(s) -1.18 -0.13 -0.02; Mo(s) 1.52 -0.18 0.09; Mo(s) -2.04 2.20 0.14; Mo(s) 0.66 2.42 -0.17; F(l) 2.94 0.64 1.60; F(l) 2.79 3.55 1.64; F(l) -1.47 -2.46 1.53"}, "run_times": ["a search for a fragment's layers with the learned potential PET-MAD (90 atoms): 5,253 s on 16 vCPUs (AMD EPYC).", "anneals by molecular dynamics, and relaxations with a learned potential, and not DFT (72 atoms): 98 s on one shared H100.", "relaxations with a learned potential, and not DFT, 2 runs (72 to 77 atoms): 1 to 2 s each on one shared H100.", "rev-vdW-DF2 relaxation of a slab in our DFT code, 10 runs (72 to 77 atoms): 40 to 336 s each on 16 vCPUs (AMD EPYC, Intel Xeon).", "rev-vdW-DF2 single point on a slab in our DFT code, with a search for lower electronic states, 4 runs (72 to 77 atoms): 21 to 994 s each on 16 vCPUs (AMD EPYC, Intel Xeon).", "a search for a fragment's poses with the learned potential PET-MAD (69 atoms): 295 s on 16 vCPUs (AMD EPYC).", "a search for a fragment's poses among spectators with the learned potential PET-MAD (77 atoms): 228 s on 16 vCPUs (AMD EPYC).", "r²SCAN+rVV10 single point on a slab in our DFT code, with a search for lower electronic states, 2 runs (72 to 77 atoms): 111 to 146 s each on 16 vCPUs (AMD EPYC).", "optB88-vdW single point on a slab in our DFT code, with a search for lower electronic states, 2 runs (72 to 77 atoms): 48 to 53 s each on 16 vCPUs (AMD EPYC).", "RPBE single point on a slab in our DFT code, with a search for lower electronic states, 2 runs (72 to 77 atoms): 32 to 67 s each on 16 vCPUs (AMD EPYC, Intel Xeon).", "rev-vdW-DF2 force constants of an adsorbate by finite differences in our DFT code (77 atoms): 706 s on 16 vCPUs (AMD EPYC)."]}